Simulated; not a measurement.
{"material": "amorphous MgO on SiGe", "family": "amorphous insulators on silicon, germanium and other cubic channels", "design": {"channel": "SiGe", "host": "Mg", "guest": null, "share": 0.3, "nitrogen": 0}, "what": "one periodic stack of amorphous MgO and SiGe(001), with two interfaces", "formula": "Mg76Ge44O92Si44", "method": "A stack is periodic, with two abrupt interfaces on SiGe(001), and has no native oxide, interlayer, hydrogen or fixed charge. The insulator has just enough extra anions to take the electrons of the faces' cut bonds. The channel is an unstrained, ordered cell of eight atoms, and not a random alloy. The insulator was melted and quenched between the faces by the learned potential PET-MAD, with every mass set to 25 u, under restraints that keep the channel whole, its back bonds free of anions, the anions apart and the film unpolarised. Then r²SCAN relaxed it for up to about eight steps at one k-point, with the channel's inner planes held, and lined up the two sides by the potentials at their atoms. The insulator's edges are medians over 6 cells of the glass alone, which PET-MAD quenched and r²SCAN relaxed. They are from PBE0 with 1/ε∞ of exact exchange, in one snapshot of PET-MAD's zero-point and 300 K vibrations. The channel's edges are HSE06's at r²SCAN's lattice, with the valence edge raised as spin–orbit coupling raises r²SCAN's. The code is our DFT code, but for the channel's lattice and spin–orbit shift and the glass's ε∞, which are VASP's.", "check_against_measurements": {"summary": "This method failed its check, against internal photoemission from one group on 12 channels and photoemission from seven groups on silicon. Between channels, a change in the insulator's conduction edge over the channel's valence edge was 0.68 eV off (root mean square), where 0.5 was allowed and predicting no change gives 0.70. A change of insulator was 0.69 eV off for electrons, against 0.64, and 0.87 for holes, against 0.92. Without silica, both were about twice as far off as predicting no change. Against internal photoemission, the conduction edges of insulators other than silica lay 0.5 eV too low on silicon, on average, and 0.5 eV too high on germanium. Barriers for holes were 0.7 eV too high on average, and Al₂O₃'s and HfO₂'s on silicon 0.9 to 2.3 eV too high. Nine of the alloy channels weren't compared, SiGe among them. The channel's gap, which the barrier for electrons subtracts, is unchecked, as are the density, the permittivity and the bonds.", "properties": {}}, "caveats": ["The potential feels no long-range field, and it sets where the ions near the interface end up, and so the interface's dipole. Melting eight pairs again in r²SCAN moved their mean barriers by up to 0.7 eV, and the standard errors leave that out.", "A stack has a gap if r²SCAN gives it over 0.3 eV at its one k-point. The others are averaged in, and the mean is unsound if they are the majority.", "By our own rule, a cell is partly crystallised if its cations' strongest Bragg peak is over half a perfect crystal's. Glassy ones have 0.15 to 0.4 of it, and some lie between.", "The hybrid's gaps of these glasses can miss those of real films by about 2 eV either way. Silica's is 9.9 eV against a measured 8.9 (Afanas'ev and Stesmans, 2000)."], "this_stack": {"electron_barrier_ev": 2.015, "hole_barrier_ev": 2.765, "r2scan_gap_at_one_k_point_ev": 1.019}, "mean_of_all_stacks": {"electron_barrier_ev": 1.804, "hole_barrier_ev": 2.976, "percent_with_a_gap": 90.0}, "partly_crystallised": false, "strongest_bragg_peak_of_the_cations": 0.249, "mean_atom_of_the_channel_faces": {"bonds_to_insulator_anions": 2.062, "bonds_to_insulator_cations": 0.375, "bonds_along_the_face": 0.0, "share_with_under_four_bonds": 0.0}, "largest_force_left_ev_angstrom": 0.098, "quench_ps": 13.8, "structure_from_learned_potential": {"lattice_angstrom": [[11.106, 0.0, 0.0], [0.0, 11.106, 0.0], [0.0, 0.0, 31.907]], "sites_fractional": [["Si", 0.008, 0.0267, 0.4421], ["Ge", 0.23, 0.2381, 0.4405], ["Si", 0.0388, 0.5126, 0.4343], ["Ge", 0.2457, 0.7348, 0.4327], ["Si", 0.5333, 0.0243, 0.4322], ["Ge", 0.735, 0.2467, 0.4344], ["Si", 0.5211, 0.5322, 0.433], ["Ge", 0.7565, 0.7162, 0.4332], ["Si", 0.1296, 0.371, 0.3908], ["Ge", 0.3798, 0.1271, 0.3942], ["Si", 0.1181, 0.8842, 0.3974], ["Ge", 0.3873, 0.6321, 0.3874], ["Si", 0.6191, 0.3841, 0.3915], ["Ge", 0.8798, 0.1278, 0.3929], ["Si", 0.6365, 0.8739, 0.3937], ["Ge", 0.8963, 0.6134, 0.3891], ["Si", 0.0037, 0.2507, 0.3484], ["Ge", 0.2472, 0.0013, 0.3507], ["Si", 0.0074, 0.7566, 0.3492], ["Ge", 0.2519, 0.5018, 0.3479], ["Si", 0.5013, 0.2534, 0.3489], ["Ge", 0.7518, 0.0019, 0.3488], ["Si", 0.5111, 0.7587, 0.3474], ["Ge", 0.7508, 0.4994, 0.3476], ["Si", 0.1223, 0.125, 0.3046], ["Ge", 0.3778, 0.375, 0.3046], ["Si", 0.1223, 0.625, 0.3046], ["Ge", 0.3778, 0.875, 0.3046], ["Si", 0.6223, 0.125, 0.3046], ["Ge", 0.8778, 0.375, 0.3046], ["Si", 0.6223, 0.625, 0.3046], ["Ge", 0.8778, 0.875, 0.3046], ["Si", 0.0027, 0.0, 0.2611], ["Ge", 0.2472, 0.25, 0.2611], ["Si", 0.0027, 0.5, 0.2611], ["Ge", 0.2472, 0.75, 0.2611], ["Si", 0.5027, 0.0, 0.2611], ["Ge", 0.7472, 0.25, 0.2611], ["Si", 0.5027, 0.5, 0.2611], ["Ge", 0.7472, 0.75, 0.2611], ["Si", 0.1223, 0.375, 0.2175], ["Ge", 0.3778, 0.125, 0.2175], ["Si", 0.1223, 0.875, 0.2175], ["Ge", 0.3778, 0.625, 0.2175], ["Si", 0.6223, 0.375, 0.2175], ["Ge", 0.8778, 0.125, 0.2175], ["Si", 0.6223, 0.875, 0.2175], ["Ge", 0.8778, 0.625, 0.2175], ["Si", 0.0027, 0.25, 0.174], ["Ge", 0.2472, 0.0, 0.174], ["Si", 0.0027, 0.75, 0.174], ["Ge", 0.2472, 0.5, 0.174], ["Si", 0.5027, 0.25, 0.174], ["Ge", 0.7472, 0.0, 0.174], ["Si", 0.5027, 0.75, 0.174], ["Ge", 0.7472, 0.5, 0.174], ["Si", 0.1223, 0.125, 0.1305], ["Ge", 0.3778, 0.375, 0.1305], ["Si", 0.1223, 0.625, 0.1305], ["Ge", 0.3778, 0.875, 0.1305], ["Si", 0.6223, 0.125, 0.1305], ["Ge", 0.8778, 0.375, 0.1305], ["Si", 0.6223, 0.625, 0.1305], ["Ge", 0.8778, 0.875, 0.1305], ["Si", 0.0008, 0.0034, 0.0877], ["Ge", 0.241, 0.2514, 0.0845], ["Si", 0.0079, 0.4951, 0.087], ["Ge", 0.2557, 0.7449, 0.0881], ["Si", 0.4991, 0.0023, 0.0872], ["Ge", 0.7543, 0.2456, 0.0867], ["Si", 0.5001, 0.507, 0.0872], ["Ge", 0.7456, 0.7505, 0.0858], ["Si", 0.1152, 0.3703, 0.0373], ["Ge", 0.3719, 0.1246, 0.0424], ["Si", 0.132, 0.8779, 0.0497], ["Ge", 0.3915, 0.6374, 0.0399], ["Si", 0.6238, 0.382, 0.0481], ["Ge", 0.903, 0.1415, 0.0409], ["Si", 0.6172, 0.8797, 0.0428], ["Ge", 0.8904, 0.6287, 0.0464], ["Si", 0.9875, 0.3033, 0.9775], ["Ge", 0.2487, 0.9837, 0.9977], ["Si", 0.0336, 0.7453, 0.0069], ["Ge", 0.2427, 0.5225, 0.0008], ["Si", 0.5224, 0.2393, 0.0086], ["Ge", 0.7449, 0.0213, 0.0058], ["Si", 0.4802, 0.7919, 0.9941], ["Ge", 0.7631, 0.4962, 0.0055], ["Mg", 0.5761, 0.0545, 0.756], ["O", 0.0239, 0.2375, 0.5496], ["O", 0.981, 0.9329, 0.8875], ["Mg", 0.8391, 0.2379, 0.9001], ["O", 0.8786, 0.8354, 0.6559], ["O", 0.6519, 0.2153, 0.8842], ["Mg", 0.7632, 0.7789, 0.6172], ["Mg", 0.8491, 0.9506, 0.5378], ["O", 0.9673, 0.8283, 0.9714], ["O", 0.1825, 0.466, 0.6204], ["Mg", 0.0627, 0.6113, 0.8432], ["O", 0.8001, 0.6422, 0.7309], ["O", 0.8279, 0.1178, 0.6396], ["O", 0.0159, 0.2862, 0.6326], ["O", 0.1936, 0.6831, 0.885], ["O", 0.727, 0.3778, 0.7008], ["O", 0.4687, 0.0293, 0.5601], ["Mg", 0.6604, 0.9126, 0.9044], ["O", 0.4646, 0.7461, 0.8708], ["Mg", 0.6666, 0.3683, 0.5281], ["O", 0.477, 0.9843, 0.4756], ["Mg", 0.286, 0.0207, 0.8111], ["Mg", 0.398, 0.3701, 0.9233], ["O", 0.2796, 0.189, 0.5959], ["Mg", 0.44, 0.295, 0.7909], ["Mg", 0.8455, 0.8543, 0.8484], ["Mg", 0.309, 0.0175, 0.5808], ["Mg", 0.823, 0.0222, 0.7636], ["Mg", 0.962, 0.0032, 0.9439], ["Mg", 0.1219, 0.5638, 0.9269], ["Mg", 0.0008, 0.7836, 0.7813], ["Mg", 0.3602, 0.5975, 0.8873], ["Mg", 0.5385, 0.8294, 0.8201], ["Mg", 0.798, 0.9808, 0.6787], ["O", 0.695, 0.6233, 0.6319], ["O", 0.9324, 0.9374, 0.8014], ["Mg", 0.9399, 0.6044, 0.5183], ["Mg", 0.6653, 0.7608, 0.7317], ["O", 0.616, 0.8815, 0.6317], ["O", 0.1655, 0.0089, 0.95], ["Mg", 0.4768, 0.1414, 0.8658], ["Mg", 0.4567, 0.1984, 0.5854], ["O", 0.0065, 0.3269, 0.7211], ["O", 0.1492, 0.6035, 0.4488], ["O", 0.0923, 0.1448, 0.4596], ["Mg", 0.2377, 0.1217, 0.6525], ["O", 0.5803, 0.6936, 0.7822], ["O", 0.214, 0.0553, 0.7473], ["Mg", 0.6023, 0.1408, 0.9372], ["O", 0.0464, 0.8111, 0.724], ["O", 0.849, 0.3669, 0.9826], ["O", 0.6366, 0.543, 0.5418], ["O", 0.8883, 0.185, 0.8455], ["Mg", 0.4091, 0.8742, 0.9095], ["Mg", 0.986, 0.1168, 0.6118], ["O", 0.7532, 0.7652, 0.8963], ["Mg", 0.0827, 0.5993, 0.596], ["O", 0.552, 0.6712, 0.6986], ["Mg", 0.33, 0.9147, 0.732], ["Mg", 0.6456, 0.5315, 0.6814], ["Mg", 0.5781, 0.2948, 0.6753], ["O", 0.5438, 0.7633, 0.9502], ["O", 0.3734, 0.8632, 0.7904], ["O", 0.6728, 0.5776, 0.8491], ["O", 0.6813, 0.9457, 0.8416], ["O", 0.7112, 0.0571, 0.5489], ["O", 0.0904, 0.4342, 0.8346], ["O", 0.5233, 0.7827, 0.5351], ["O", 0.4889, 0.2721, 0.961], ["Mg", 0.5212, 0.5586, 0.8193], ["Mg", 0.5026, 0.0051, 0.6534], ["O", 0.3042, 0.747, 0.4835], ["O", 0.6294, 0.128, 0.4508], ["Mg", 0.9645, 0.295, 0.4947], ["Mg", 0.1341, 0.8496, 0.8981], ["Mg", 0.0661, 0.9849, 0.7153], ["Mg", 0.7445, 0.5166, 0.5891], ["Mg", 0.9203, 0.3517, 0.5863], ["Mg", 0.2037, 0.2926, 0.8412], ["O", 0.2261, 0.9527, 0.5336], ["Mg", 0.2901, 0.7922, 0.6412], ["O", 0.2507, 0.2962, 0.4903], ["Mg", 0.8558, 0.7256, 0.9414], ["O", 0.7631, 0.006, 0.9487], ["O", 0.0277, 0.5644, 0.6945], ["O", 0.786, 0.2965, 0.4843], ["O", 0.8242, 0.4344, 0.7841], ["O", 0.9158, 0.0718, 0.7177], ["Mg", 0.892, 0.4677, 0.7273], ["O", 0.6289, 0.1382, 0.9984], ["O", 0.5025, 0.4916, 0.8986], ["Mg", 0.6861, 0.3297, 0.7631], ["O", 0.9013, 0.6895, 0.8227], ["Mg", 0.6768, 0.7049, 0.5193], ["O", 0.1451, 0.678, 0.7927], ["Mg", 0.3672, 0.3989, 0.7044], ["O", 0.4424, 0.4771, 0.4691], ["O", 0.8243, 0.7114, 0.4835], ["O", 0.0877, 0.0344, 0.6554], ["O", 0.1572, 0.1242, 0.8413], ["O", 0.4773, 0.4358, 0.6571], ["O", 0.334, 0.2423, 0.8856], ["O", 0.7073, 0.1554, 0.7764], ["Mg", 0.7113, 0.1666, 0.5985], ["Mg", 0.2302, 0.094, 0.8971], ["Mg", 0.6055, 0.913, 0.5689], ["O", 0.0959, 0.6625, 0.5365], ["Mg", 0.0258, 0.8888, 0.6303], ["O", 0.7652, 0.8099, 0.559], ["Mg", 0.8255, 0.6086, 0.8693], ["O", 0.4447, 0.118, 0.8056], ["O", 0.9631, 0.617, 0.9072], ["Mg", 0.2906, 0.7404, 0.8259], ["Mg", 0.6006, 0.6499, 0.903], ["Mg", 0.9215, 0.361, 0.8277], ["Mg", 0.0947, 0.4074, 0.6723], ["Mg", 0.3891, 0.8812, 0.5125], ["O", 0.755, 0.5768, 0.9567], ["O", 0.285, 0.4997, 0.9463], ["Mg", 0.393, 0.373, 0.5126], ["O", 0.0473, 0.4055, 0.9466], ["O", 0.3619, 0.8735, 0.9769], ["O", 0.5606, 0.168, 0.6337], ["Mg", 0.4746, 0.6258, 0.5551], ["Mg", 0.1198, 0.827, 0.5541], ["O", 0.3487, 0.5658, 0.8263], ["O", 0.2648, 0.3139, 0.7831], ["Mg", 0.237, 0.5962, 0.5091], ["O", 0.456, 0.0257, 0.7131], ["O", 0.4903, 0.2841, 0.7313], ["O", 0.9212, 0.5266, 0.5756], ["O", 0.0011, 0.9711, 0.5729], ["Mg", 0.3602, 0.161, 0.7299], ["O", 0.9584, 0.188, 0.9463], ["O", 0.2745, 0.932, 0.8736], ["Mg", 0.7226, 0.1227, 0.835], ["O", 0.6989, 0.933, 0.7316], ["O", 0.1339, 0.7652, 0.6134], ["O", 0.521, 0.27, 0.5336], ["Mg", 0.1594, 0.3118, 0.5893], ["O", 0.3002, 0.7688, 0.7024], ["Mg", 0.8893, 0.4732, 0.9315], ["O", 0.7493, 0.3365, 0.5822], ["Mg", 0.1629, 0.6672, 0.7224], ["Mg", 0.2277, 0.4966, 0.789], ["O", 0.3429, 0.5055, 0.5498], ["O", 0.9576, 0.9849, 0.4872], ["O", 0.4023, 0.6777, 0.6118], ["Mg", 0.1431, 0.2404, 0.7433], ["O", 0.3329, 0.9675, 0.6381], ["O", 0.8266, 0.4076, 0.8814], ["Mg", 0.3536, 0.5081, 0.6157], ["Mg", 0.9271, 0.7097, 0.6948], ["Mg", 0.9058, 0.2212, 0.6848], ["O", 0.1275, 0.6455, 0.985], ["O", 0.6251, 0.6264, 0.45], ["Mg", 0.6445, 0.4035, 0.8667], ["Mg", 0.4167, 0.6683, 0.7344], ["O", 0.5713, 0.3871, 0.8099], ["O", 0.2957, 0.5363, 0.7332], ["O", 0.9827, 0.4647, 0.4783], ["Mg", 0.5441, 0.7207, 0.6419], ["O", 0.2529, 0.2601, 0.6929], ["Mg", 0.569, 0.1046, 0.5145], ["Mg", 0.7581, 0.6007, 0.7904], ["O", 0.5126, 0.0157, 0.9092], ["Mg", 0.0896, 0.0705, 0.5261], ["Mg", 0.0013, 0.0528, 0.8405]]}, "structure_after_r2scan": {"lattice_angstrom": [[11.106, 0.0, 0.0], [0.0, 11.106, 0.0], [0.0, 0.0, 31.907]], "sites_fractional": [["Si", 0.0073, 0.0206, 0.4409], ["Ge", 0.2225, 0.2342, 0.4368], ["Si", 0.0296, 0.5103, 0.4327], ["Ge", 0.2397, 0.7317, 0.4329], ["Si", 0.5225, 0.0246, 0.4329], ["Ge", 0.7255, 0.2413, 0.4343], ["Si", 0.5309, 0.5117, 0.4343], ["Ge", 0.7483, 0.7178, 0.432], ["Si", 0.1201, 0.3667, 0.3895], ["Ge", 0.3766, 0.1274, 0.3926], ["Si", 0.1157, 0.8785, 0.3965], ["Ge", 0.3845, 0.6196, 0.3922], ["Si", 0.6221, 0.3767, 0.3884], ["Ge", 0.8761, 0.1254, 0.394], ["Si", 0.628, 0.8732, 0.3947], ["Ge", 0.8902, 0.6164, 0.3886], ["Si", 0.9973, 0.2466, 0.3474], ["Ge", 0.2452, 0.9989, 0.3499], ["Si", 0.0051, 0.7542, 0.3482], ["Ge", 0.2489, 0.4984, 0.3484], ["Si", 0.4986, 0.2508, 0.3474], ["Ge", 0.7477, 0.9986, 0.3491], ["Si", 0.5047, 0.7508, 0.3491], ["Ge", 0.7507, 0.4983, 0.3465], ["Si", 0.1223, 0.125, 0.3046], ["Ge", 0.3778, 0.375, 0.3046], ["Si", 0.1223, 0.625, 0.3046], ["Ge", 0.3778, 0.875, 0.3046], ["Si", 0.6223, 0.125, 0.3046], ["Ge", 0.8778, 0.375, 0.3046], ["Si", 0.6223, 0.625, 0.3046], ["Ge", 0.8778, 0.875, 0.3046], ["Si", 0.0027, 0.0, 0.2611], ["Ge", 0.2472, 0.25, 0.2611], ["Si", 0.0027, 0.5, 0.2611], ["Ge", 0.2472, 0.75, 0.2611], ["Si", 0.5027, 0.0, 0.2611], ["Ge", 0.7472, 0.25, 0.2611], ["Si", 0.5027, 0.5, 0.2611], ["Ge", 0.7472, 0.75, 0.2611], ["Si", 0.1223, 0.375, 0.2175], ["Ge", 0.3778, 0.125, 0.2175], ["Si", 0.1223, 0.875, 0.2175], ["Ge", 0.3778, 0.625, 0.2175], ["Si", 0.6223, 0.375, 0.2175], ["Ge", 0.8778, 0.125, 0.2175], ["Si", 0.6223, 0.875, 0.2175], ["Ge", 0.8778, 0.625, 0.2175], ["Si", 0.0027, 0.25, 0.174], ["Ge", 0.2472, 0.0, 0.174], ["Si", 0.0027, 0.75, 0.174], ["Ge", 0.2472, 0.5, 0.174], ["Si", 0.5027, 0.25, 0.174], ["Ge", 0.7472, 0.0, 0.174], ["Si", 0.5027, 0.75, 0.174], ["Ge", 0.7472, 0.5, 0.174], ["Si", 0.1223, 0.125, 0.1305], ["Ge", 0.3778, 0.375, 0.1305], ["Si", 0.1223, 0.625, 0.1305], ["Ge", 0.3778, 0.875, 0.1305], ["Si", 0.6223, 0.125, 0.1305], ["Ge", 0.8778, 0.375, 0.1305], ["Si", 0.6223, 0.625, 0.1305], ["Ge", 0.8778, 0.875, 0.1305], ["Si", 0.9984, 0.0046, 0.0874], ["Ge", 0.2391, 0.2529, 0.0849], ["Si", 0.0063, 0.4958, 0.0867], ["Ge", 0.2544, 0.7455, 0.0879], ["Si", 0.497, 0.0028, 0.0873], ["Ge", 0.7523, 0.2463, 0.0867], ["Si", 0.4977, 0.5077, 0.0873], ["Ge", 0.7436, 0.751, 0.0858], ["Si", 0.1116, 0.3694, 0.0366], ["Ge", 0.3667, 0.1224, 0.0426], ["Si", 0.1252, 0.8743, 0.0497], ["Ge", 0.3874, 0.6356, 0.0388], ["Si", 0.6175, 0.3789, 0.0483], ["Ge", 0.8971, 0.139, 0.0392], ["Si", 0.6129, 0.8785, 0.0425], ["Ge", 0.8839, 0.6258, 0.0456], ["Si", 0.977, 0.2943, 0.9782], ["Ge", 0.2432, 0.9792, 0.9985], ["Si", 0.0271, 0.7422, 0.0061], ["Ge", 0.2358, 0.5216, 0.0002], ["Si", 0.5158, 0.2367, 0.0084], ["Ge", 0.7371, 0.0203, 0.0048], ["Si", 0.4755, 0.791, 0.9941], ["Ge", 0.7561, 0.4895, 0.0059], ["Mg", 0.5593, 0.0442, 0.7559], ["O", 0.0058, 0.2342, 0.5482], ["O", 0.9697, 0.9257, 0.8875], ["Mg", 0.823, 0.2275, 0.9008], ["O", 0.8623, 0.8294, 0.6564], ["O", 0.6345, 0.209, 0.8833], ["Mg", 0.7479, 0.7725, 0.6175], ["Mg", 0.8325, 0.9438, 0.5365], ["O", 0.9606, 0.8219, 0.9697], ["O", 0.1555, 0.4607, 0.6178], ["Mg", 0.0481, 0.5995, 0.8423], ["O", 0.7809, 0.631, 0.7301], ["O", 0.8052, 0.1114, 0.6396], ["O", 0.9935, 0.278, 0.6325], ["O", 0.1789, 0.6719, 0.8826], ["O", 0.7159, 0.3685, 0.7013], ["O", 0.4523, 0.9998, 0.5584], ["Mg", 0.6454, 0.9026, 0.9061], ["O", 0.4498, 0.737, 0.8717], ["Mg", 0.6331, 0.3691, 0.5256], ["O", 0.4544, 0.9885, 0.4745], ["Mg", 0.2707, 0.014, 0.8107], ["Mg", 0.3837, 0.3631, 0.923], ["O", 0.2593, 0.189, 0.5973], ["Mg", 0.4258, 0.2901, 0.788], ["Mg", 0.8302, 0.8465, 0.849], ["Mg", 0.3002, 0.0244, 0.5798], ["Mg", 0.8067, 0.0136, 0.764], ["Mg", 0.9523, 0.9975, 0.9438], ["Mg", 0.1095, 0.5547, 0.9267], ["Mg", 0.9873, 0.7762, 0.7817], ["Mg", 0.3452, 0.5888, 0.8853], ["Mg", 0.5219, 0.8211, 0.8213], ["Mg", 0.7808, 0.9749, 0.6791], ["O", 0.6922, 0.613, 0.6343], ["O", 0.9173, 0.9287, 0.8015], ["Mg", 0.9196, 0.6035, 0.5172], ["Mg", 0.6426, 0.754, 0.7325], ["O", 0.5964, 0.864, 0.6321], ["O", 0.1582, 0.01, 0.9521], ["Mg", 0.4611, 0.1358, 0.8645], ["Mg", 0.4311, 0.249, 0.5999], ["O", 0.9926, 0.317, 0.7213], ["O", 0.141, 0.5994, 0.4473], ["O", 0.1038, 0.1268, 0.457], ["Mg", 0.2157, 0.1099, 0.652], ["O", 0.5698, 0.6878, 0.7835], ["O", 0.1968, 0.0441, 0.7474], ["Mg", 0.5839, 0.1353, 0.9363], ["O", 0.0291, 0.8022, 0.7241], ["O", 0.8377, 0.3589, 0.9827], ["O", 0.6196, 0.5424, 0.5431], ["O", 0.8712, 0.1744, 0.8458], ["Mg", 0.3937, 0.868, 0.9093], ["Mg", 0.9628, 0.1063, 0.6125], ["O", 0.7418, 0.757, 0.8967], ["Mg", 0.0577, 0.5944, 0.5944], ["O", 0.5386, 0.6455, 0.6994], ["Mg", 0.3138, 0.903, 0.7324], ["Mg", 0.6756, 0.5394, 0.6891], ["Mg", 0.5657, 0.291, 0.6747], ["O", 0.5395, 0.7636, 0.9498], ["O", 0.3566, 0.8568, 0.7914], ["O", 0.6601, 0.5688, 0.8495], ["O", 0.6656, 0.9364, 0.8423], ["O", 0.6932, 0.0477, 0.5484], ["O", 0.0755, 0.4236, 0.8344], ["O", 0.5116, 0.7736, 0.5312], ["O", 0.476, 0.2688, 0.9612], ["Mg", 0.5084, 0.5511, 0.8195], ["Mg", 0.4841, 0.9944, 0.6521], ["O", 0.2879, 0.7455, 0.4849], ["O", 0.6184, 0.1268, 0.4514], ["Mg", 0.9374, 0.3057, 0.4976], ["Mg", 0.1189, 0.8368, 0.8974], ["Mg", 0.0472, 0.9768, 0.7153], ["Mg", 0.7265, 0.5086, 0.5886], ["Mg", 0.8956, 0.3414, 0.5868], ["Mg", 0.1908, 0.2839, 0.8409], ["O", 0.209, 0.9527, 0.5347], ["Mg", 0.2757, 0.7864, 0.6398], ["O", 0.2399, 0.3085, 0.4839], ["Mg", 0.8435, 0.7174, 0.9423], ["O", 0.7528, 0.0013, 0.9479], ["O", 0.0082, 0.5559, 0.6948], ["O", 0.7654, 0.2999, 0.4842], ["O", 0.8126, 0.4268, 0.7854], ["O", 0.8978, 0.0652, 0.718], ["Mg", 0.8895, 0.4575, 0.7309], ["O", 0.6238, 0.139, 0.9965], ["O", 0.4864, 0.4831, 0.8965], ["Mg", 0.6766, 0.3212, 0.7639], ["O", 0.8874, 0.6808, 0.8225], ["Mg", 0.6638, 0.6987, 0.5181], ["O", 0.1289, 0.6649, 0.7906], ["Mg", 0.3433, 0.3819, 0.6973], ["O", 0.4976, 0.4311, 0.4738], ["O", 0.8126, 0.715, 0.4827], ["O", 0.0655, 0.0258, 0.6555], ["O", 0.1425, 0.1163, 0.8411], ["O", 0.4297, 0.3891, 0.6421], ["O", 0.3194, 0.2346, 0.8855], ["O", 0.6897, 0.1463, 0.7767], ["Mg", 0.6864, 0.1581, 0.5975], ["Mg", 0.215, 0.0864, 0.8974], ["Mg", 0.5909, 0.8987, 0.5683], ["O", 0.0728, 0.6633, 0.5359], ["Mg", 0.009, 0.8801, 0.6299], ["O", 0.753, 0.8, 0.5591], ["Mg", 0.8121, 0.6021, 0.8701], ["O", 0.4295, 0.1124, 0.804], ["O", 0.9507, 0.6085, 0.9075], ["Mg", 0.2733, 0.7299, 0.824], ["Mg", 0.5865, 0.6416, 0.9032], ["Mg", 0.9077, 0.3502, 0.8293], ["Mg", 0.0752, 0.3992, 0.6718], ["Mg", 0.3773, 0.8821, 0.5144], ["O", 0.7432, 0.5677, 0.9567], ["O", 0.2741, 0.4962, 0.9455], ["Mg", 0.379, 0.3669, 0.5119], ["O", 0.0367, 0.3979, 0.9473], ["O", 0.3554, 0.8699, 0.9769], ["O", 0.5433, 0.1573, 0.6354], ["Mg", 0.4584, 0.6232, 0.5533], ["Mg", 0.104, 0.8264, 0.5543], ["O", 0.3354, 0.559, 0.8231], ["O", 0.2493, 0.3045, 0.783], ["Mg", 0.2113, 0.5976, 0.5088], ["O", 0.4401, 0.0126, 0.7131], ["O", 0.4692, 0.2806, 0.7277], ["O", 0.9026, 0.5146, 0.5726], ["O", 0.9818, 0.9649, 0.5725], ["Mg", 0.3443, 0.1496, 0.7285], ["O", 0.948, 0.1816, 0.9453], ["O", 0.2578, 0.9238, 0.8746], ["Mg", 0.7056, 0.1127, 0.8354], ["O", 0.6828, 0.9237, 0.7318], ["O", 0.1172, 0.7561, 0.6132], ["O", 0.494, 0.264, 0.5411], ["Mg", 0.133, 0.3035, 0.5897], ["O", 0.2855, 0.7575, 0.7017], ["Mg", 0.8784, 0.4636, 0.9317], ["O", 0.7251, 0.3292, 0.581], ["Mg", 0.1446, 0.6579, 0.7212], ["Mg", 0.2131, 0.485, 0.7867], ["O", 0.3242, 0.5065, 0.5448], ["O", 0.948, 0.9844, 0.4855], ["O", 0.3883, 0.6665, 0.6113], ["Mg", 0.1272, 0.2283, 0.7439], ["O", 0.313, 0.9618, 0.6372], ["O", 0.813, 0.3971, 0.882], ["Mg", 0.3238, 0.5029, 0.6099], ["Mg", 0.9097, 0.7033, 0.695], ["Mg", 0.8862, 0.2148, 0.6851], ["O", 0.1218, 0.6444, 0.9838], ["O", 0.6227, 0.6208, 0.448], ["Mg", 0.6311, 0.3949, 0.8661], ["Mg", 0.3952, 0.6467, 0.7308], ["O", 0.5583, 0.3804, 0.8082], ["O", 0.2728, 0.5187, 0.7283], ["O", 0.9696, 0.4668, 0.4767], ["Mg", 0.5318, 0.6989, 0.6425], ["O", 0.2304, 0.2446, 0.6925], ["Mg", 0.5411, 0.1006, 0.5198], ["Mg", 0.7427, 0.5933, 0.7915], ["O", 0.4974, 0.0089, 0.9082], ["Mg", 0.0734, 0.066, 0.5259], ["Mg", 0.9868, 0.0447, 0.8406]]}, "definitions": "The barrier for holes is the channel's valence edge less the insulator's, and that for electrons is the insulator's conduction edge less the channel's. By our own rule, the glass's valence edge passes over one filled level for every 20 anions, which in oxides usually puts it 0.2 to 0.7 eV under the highest, and with nitrogen can put it further. Its conduction edge passes over up to as many empty levels that are spread over fewer than ten atoms.", "run_times": ["r²SCAN and HSE06 on the channel's crystal in our DFT code (8 atoms): 40 s on 16 vCPUs (AMD EPYC).", "melt, quench and vibrations of the glass with PET-MAD, 6 runs (132 atoms): 2,167 to 2,276 s each on 4 vCPUs (AMD EPYC).", "r²SCAN relaxation of the glass in our DFT code, 6 runs (132 atoms): 111 to 925 s each on 16 vCPUs (AMD EPYC, Intel Xeon).", "levels of the glass in our DFT code, once with HSE06 and twice with dielectric-dependent PBE0, 6 runs (132 atoms): 323 to 548 s each on 16 vCPUs (AMD EPYC).", "melt and quench of the insulator on the channel with PET-MAD, 10 runs (256 atoms): 712 to 1,393 s each on 16 vCPUs (AMD EPYC, Intel Xeon).", "r²SCAN relaxation of the stack in our DFT code, 10 runs (256 atoms): 163 to 474 s each on 16 vCPUs (AMD EPYC, Intel Xeon)."]}